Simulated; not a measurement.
{"material": "amorphous SiO₂/largely crystalline HfO₂ with an oxide layer of 50% La and 50% Pr", "family": "dipole layers between amorphous silica and largely crystalline hafnia", "design": {"dopant": "Pr", "codopant": "La", "share": 50}, "added_cations_1e14_per_cm2": {"La": 3.63, "Pr": 3.63}, "method": "Learned potentials made this structure. NEP89 quenched the two films, and PET-MAD relaxed them, and then, with every mass set to 25 u, melted the middle of the stack at 5000 K, held it at 3200 K for 4.5 ps, cooled it to 1400 K in 9 ps and then to 100 K, and relaxed it. r²SCAN in our DFT code at 500 eV (PAW, Γ point, dipole correction) then relaxed it for up to 12 steps, towards 0.12 eV/Å. Atoms tagged 0 stayed where the potentials put them, and those tagged 2 moved as one body. The undoped stacks' and crystalline oxides' values were calculated beforehand in our DFT code, with the same PAW files. A threshold shift is the vacuum step of a blank, which is the same stack with a layer of HfO₂, less this stack's. The learned potential is poor for open 4f shells, so it melted La in place of Pr, and only the DFT relaxation tells the two apart. There Pr is trivalent, with its 4f electrons held in the core, so their levels are left out of the gap.", "check_against_measurements": "This method missed its check: for six elements, differences between mean shifts were 0.32 V off, where 0.25 was allowed and predicting no change gives 0.44. That supports a large change's direction, and not its size. The other quantities are unchecked. No measured shift was compared for Pr.", "limits": "There is no silicon channel, gate metal or fixed charge, and the layer was put at the interface by hand. The potentials have no explicit long-range electrostatics. PET-MAD's energies favour large dipoles more than r²SCAN's do, so it probably exaggerates differences between layers. The slab's free faces can set its gap. The melt's height is fixed by an assumed volume for each oxide, which the added thickness mostly repeats.", "note": "This is one small glass. Its step scatters from glass to glass by 0.6 to 1.2 V, depending on the layer, so only the mean of many is a prediction. A state's shares are as our DFT code divides it among the atoms, and another division would give other shares.", "caution": "Some of these results are doubtful; see the notes after them.", "zero_of_the_shifts": "The blank only adds HfO₂ to HfO₂, which should shift nothing, yet its vacuum step lies 0.26 ± 0.05 V from that of the stack with no layer, for an unknown cause. So the zero of these shifts is unsure by about that much, and those from the blank were mostly more negative than the measured ones.", "threshold_shift_of_all_cells_V": {"mean": -0.665, "standard_error": 0.074, "cells": 126, "mean_from_the_stack_with_no_layer": -0.4}, "r2SCAN": {"vacuum_step_hafnia_less_silica_eV": -1.677, "slab_gap_eV": 3.908, "highest_filled_state_shares": {"O": 0.95, "Si": 0.02, "Hf": 0.0, "Pr": 0.0, "La": 0.02}, "lowest_empty_state_shares": {"O": 0.46, "Si": 0.0, "Hf": 0.39, "Pr": 0.13, "La": 0.01}, "threshold_shift_V": 0.401, "largest_force_left_eV_per_angstrom": 0.093, "dopants": {"La": {"effective_coordination_number": 4.73, "oxygen_bond_angstrom": 2.389, "share_of_its_oxygens_on_Si": 0.53, "share_of_its_oxygens_on_Hf": 0.47}, "Pr": {"effective_coordination_number": 5.83, "oxygen_bond_angstrom": 2.418, "share_of_its_oxygens_on_Si": 0.4, "share_of_its_oxygens_on_Hf": 0.65}}, "Si_O_Si_bridges": 41, "oxygens_on_one_Si": 14, "O_O_bonds": 0}, "structure_from_the_learned_potentials": {"cell_angstrom": [10.5, 10.5, 30.0], "elements": "O O O O O O Si O Si Si Si O O O O O Si Si Si O O O O O O Si Si Si O O O Si O O O O Si O O O O Si O O O O Si Si O O Si Si O O Si O O O O O Si Si Si Si O O O Si O O O Si O O Hf O O Hf Hf Hf O O O Hf O O O O Hf O O O Hf O O Hf O O O O Hf O Hf O O Hf O O O O O O Hf Hf Hf O Hf Hf O O O Hf Hf O Hf O O O Hf O Hf O O O O O O O O Hf Hf O O Hf O Pr O La O O O La Pr La O O Pr O O O La Pr O O", "tags": "01000110010010111010110110011101111010000110111101110000110000011010101022221112112112212212212122211122122221112211111112221112121121212122221111111111111111111111", "positions_angstrom": [[2.609, 7.785, 8.486], [8.825, 7.078, 12.31], [5.663, 5.964, 8.703], [4.306, 8.141, 6.538], [8.296, 1.01, 6.374], [8.079, 7.84, 14.736], [8.923, 3.5, 11.344], [8.242, 5.737, 7.698], [5.286, 4.387, 8.636], [10.353, 4.257, 13.866], [10.488, 8.053, 6.652], [6.395, 3.799, 7.627], [3.678, 2.723, 12.095], [2.153, 3.563, 5.918], [5.018, 3.853, 10.143], [1.328, 9.771, 9.572], [3.68, 3.975, 11.098], [8.825, 5.439, 6.211], [1.281, 8.155, 9.335], [3.838, 4.085, 7.974], [4.579, 0.762, 10.604], [3.9, 5.355, 11.984], [0.274, 1.742, 6.207], [7.868, 4.718, 11.438], [6.268, 6.702, 12.07], [6.728, 1.001, 6.704], [0.624, 3.317, 6.452], [4.967, 6.187, 12.949], [7.785, 6.934, 9.955], [9.766, 0.198, 10.939], [6.477, 1.127, 8.332], [5.704, 0.256, 9.53], [1.134, 5.02, 13.291], [6.988, 10.309, 10.505], [5.034, 0.731, 13.254], [6.797, 8.0, 7.722], [0.943, 3.436, 9.585], [1.538, 8.068, 6.134], [9.853, 0.628, 8.402], [2.889, 5.972, 6.462], [6.051, 10.086, 6.28], [2.442, 10.411, 17.077], [1.114, 1.851, 9.887], [4.785, 4.361, 5.558], [2.483, 0.435, 12.588], [2.272, 4.122, 10.26], [3.896, 1.076, 12.128], [0.288, 0.472, 9.702], [9.567, 6.902, 5.914], [10.078, 3.938, 10.307], [8.212, 0.584, 11.331], [9.168, 6.98, 13.919], [9.976, 4.324, 5.882], [4.895, 9.647, 8.602], [7.15, 6.618, 8.515], [6.222, 2.207, 5.72], [4.003, 0.22, 17.492], [1.228, 7.404, 10.729], [7.487, 4.775, 5.448], [0.604, 3.731, 8.006], [3.409, 4.463, 6.44], [5.507, 8.925, 7.284], [6.265, 3.812, 6.007], [7.714, 6.315, 11.43], [2.116, 1.111, 16.017], [0.049, 7.833, 8.303], [0.26, 3.135, 14.968], [2.859, 7.511, 6.902], [9.224, 5.376, 14.3], [9.984, 9.557, 6.302], [8.117, 0.182, 12.875], [9.77, 0.587, 6.795], [8.82, 3.652, 22.538], [1.827, 8.902, 22.544], [7.07, 10.316, 23.023], [3.57, 1.256, 24.552], [5.32, 6.162, 19.719], [5.566, 5.071, 16.2], [2.082, 3.175, 20.377], [5.322, 2.403, 24.126], [1.688, 4.539, 18.994], [1.516, 10.016, 18.423], [3.576, 8.948, 24.503], [10.499, 0.925, 18.999], [9.048, 9.986, 18.678], [1.823, 6.181, 22.735], [7.073, 6.507, 24.547], [3.421, 7.635, 20.61], [7.072, 5.066, 23.021], [1.823, 3.653, 22.54], [0.578, 5.976, 17.148], [5.325, 3.65, 22.539], [3.572, 10.315, 23.026], [9.017, 7.314, 18.894], [8.822, 8.9, 22.541], [7.263, 6.064, 18.955], [0.074, 6.507, 24.549], [5.321, 0.929, 22.737], [7.072, 1.258, 24.547], [3.97, 3.753, 16.378], [10.487, 5.885, 18.996], [1.749, 2.015, 18.724], [8.821, 2.404, 24.122], [3.574, 3.698, 24.497], [7.27, 7.439, 20.564], [1.824, 7.652, 24.127], [1.823, 0.93, 22.736], [0.072, 1.258, 24.55], [3.574, 6.505, 24.548], [4.042, 2.519, 20.096], [5.69, 9.642, 15.474], [3.485, 4.794, 20.901], [0.072, 10.317, 23.025], [3.573, 5.066, 23.021], [8.679, 8.925, 20.309], [0.103, 7.669, 14.221], [5.332, 4.082, 20.356], [7.567, 2.836, 17.687], [5.295, 8.766, 18.736], [6.461, 1.268, 17.423], [2.688, 8.93, 16.407], [5.323, 7.653, 24.123], [1.822, 2.403, 24.125], [0.072, 8.948, 24.5], [5.375, 8.097, 20.621], [3.593, 10.191, 20.875], [0.012, 2.212, 20.59], [8.822, 0.927, 22.735], [1.971, 9.049, 20.433], [5.321, 8.901, 22.538], [4.674, 8.671, 16.797], [6.984, 9.956, 20.851], [5.323, 6.178, 22.732], [10.397, 4.9, 20.89], [7.07, 8.949, 24.497], [9.504, 2.225, 17.89], [7.072, 3.7, 24.499], [7.253, 2.405, 19.833], [0.069, 3.7, 24.496], [0.072, 5.068, 23.022], [8.823, 7.653, 24.126], [8.823, 6.18, 22.735], [0.08, 9.933, 20.826], [8.886, 3.457, 20.52], [4.303, 6.697, 16.709], [6.408, 9.174, 13.394], [9.64, 3.22, 12.772], [5.415, 0.724, 19.444], [6.908, 6.396, 17.077], [4.242, 7.575, 13.315], [8.084, 2.175, 10.96], [0.507, 0.841, 14.028], [3.161, 6.308, 18.736], [1.893, 7.092, 12.804], [5.449, 5.354, 14.221], [8.75, 4.608, 18.78], [5.039, 1.63, 15.593], [1.145, 7.43, 19.552], [6.051, 4.217, 18.388], [7.196, 4.786, 20.938], [9.782, 8.359, 16.575], [1.642, 3.446, 16.798], [10.284, 10.232, 15.702], [6.794, 3.437, 15.932]]}, "structure_after_r2SCAN": {"cell_angstrom": [10.5, 10.5, 30.0], "elements": "O O O O O O Si O Si Si Si O O O O O Si Si Si O O O O O O Si Si Si O O O Si O O O O Si O O O O Si O O O O Si Si O O Si Si O O Si O O O O O Si Si Si Si O O O Si O O O Si O O Hf O O Hf Hf Hf O O O Hf O O O O Hf O O O Hf O O Hf O O O O Hf O Hf O O Hf O O O O O O Hf Hf Hf O Hf Hf O O O Hf Hf O Hf O O O Hf O Hf O O O O O O O O Hf Hf O O Hf O Pr O La O O O La Pr La O O Pr O O O La Pr O O", "tags": "01000110010010111010110110011101111010000110111101110000110000011010101022221112112112212212212122211122122221112211111112221112121121212122221111111111111111111111", "positions_angstrom": [[2.609, 7.785, 8.486], [8.865, 7.002, 12.217], [5.663, 5.964, 8.703], [4.306, 8.141, 6.538], [8.296, 1.01, 6.374], [8.017, 7.873, 14.559], [8.866, 3.516, 11.248], [8.242, 5.737, 7.698], [5.286, 4.387, 8.636], [10.233, 4.231, 13.838], [10.488, 8.053, 6.652], [6.395, 3.799, 7.627], [3.654, 2.748, 12.071], [2.153, 3.563, 5.918], [5.02, 3.834, 10.13], [1.335, 9.779, 9.547], [3.663, 3.983, 11.048], [8.825, 5.439, 6.211], [1.281, 8.158, 9.337], [3.838, 4.085, 7.974], [4.508, 0.824, 10.502], [3.865, 5.406, 11.859], [0.274, 1.742, 6.207], [7.777, 4.711, 11.291], [6.271, 6.775, 11.948], [6.728, 1.001, 6.704], [0.624, 3.317, 6.452], [4.967, 6.211, 12.793], [7.828, 6.993, 9.907], [9.748, 0.176, 10.922], [6.477, 1.127, 8.332], [5.673, 0.277, 9.508], [1.065, 4.952, 13.328], [6.929, 10.312, 10.523], [4.936, 0.654, 13.107], [6.797, 8.0, 7.722], [0.922, 3.443, 9.578], [1.538, 8.068, 6.134], [9.853, 0.628, 8.402], [2.889, 5.972, 6.462], [6.051, 10.086, 6.28], [2.349, 10.297, 16.724], [1.081, 1.862, 9.904], [4.785, 4.361, 5.558], [2.358, 0.495, 12.408], [2.259, 4.127, 10.22], [3.802, 1.092, 12.013], [0.289, 0.468, 9.696], [9.567, 6.902, 5.914], [10.058, 3.979, 10.271], [8.192, 0.6, 11.284], [9.12, 6.96, 13.83], [9.976, 4.324, 5.882], [4.895, 9.647, 8.602], [7.15, 6.618, 8.515], [6.222, 2.207, 5.72], [3.903, 0.038, 17.21], [1.22, 7.427, 10.738], [7.487, 4.775, 5.448], [0.604, 3.731, 8.006], [3.409, 4.463, 6.44], [5.507, 8.925, 7.284], [6.265, 3.812, 6.007], [7.715, 6.312, 11.344], [2.157, 1.049, 15.683], [0.049, 7.833, 8.303], [0.041, 3.054, 14.912], [2.859, 7.511, 6.902], [9.124, 5.372, 14.255], [9.984, 9.557, 6.302], [8.115, 0.233, 12.837], [9.77, 0.587, 6.795], [8.746, 3.501, 22.18], [1.753, 8.752, 22.186], [6.996, 10.165, 22.665], [3.496, 1.106, 24.194], [5.232, 6.009, 19.431], [5.486, 4.964, 15.929], [2.022, 2.993, 20.068], [5.248, 2.253, 23.768], [1.584, 4.351, 18.714], [1.423, 9.849, 18.062], [3.502, 8.797, 24.145], [10.452, 0.768, 18.802], [8.971, 9.853, 18.381], [1.75, 6.03, 22.377], [6.999, 6.356, 24.189], [3.301, 7.445, 20.338], [6.998, 4.915, 22.664], [1.749, 3.502, 22.182], [0.614, 5.69, 16.824], [5.251, 3.499, 22.181], [3.498, 10.165, 22.668], [8.95, 7.194, 18.574], [8.748, 8.75, 22.183], [7.173, 5.982, 18.634], [-0.0, 6.356, 24.191], [5.247, 0.778, 22.379], [6.999, 1.107, 24.19], [3.903, 3.637, 16.073], [10.4, 5.714, 18.608], [1.618, 1.852, 18.384], [8.747, 2.253, 23.765], [3.5, 3.548, 24.139], [7.172, 7.327, 20.25], [1.75, 7.501, 23.769], [1.749, 0.78, 22.378], [-0.002, 1.108, 24.192], [3.5, 6.354, 24.19], [3.955, 2.369, 19.713], [5.645, 9.529, 15.278], [3.409, 4.614, 20.563], [-0.002, 10.166, 22.668], [3.499, 4.915, 22.663], [8.586, 8.772, 19.994], [0.044, 7.665, 14.151], [5.308, 3.904, 20.014], [7.377, 2.744, 17.413], [5.186, 8.587, 18.417], [6.356, 1.141, 17.166], [2.584, 8.842, 15.994], [5.249, 7.502, 23.765], [1.748, 2.252, 23.767], [-0.002, 8.798, 24.143], [5.245, 7.913, 20.286], [3.503, 10.014, 20.522], [0.01, 2.04, 20.407], [8.748, 0.777, 22.377], [1.896, 8.859, 20.075], [5.247, 8.75, 22.18], [4.552, 8.513, 16.484], [6.944, 9.856, 20.523], [5.249, 6.027, 22.375], [10.261, 4.754, 20.511], [6.996, 8.798, 24.14], [9.208, 2.148, 18.131], [6.998, 3.549, 24.141], [6.938, 2.395, 19.596], [-0.004, 3.549, 24.138], [-0.002, 4.917, 22.664], [8.749, 7.502, 23.768], [8.749, 6.029, 22.377], [0.017, 9.776, 20.483], [8.834, 3.283, 20.106], [4.141, 6.529, 16.444], [6.378, 9.155, 13.212], [9.54, 3.242, 12.692], [5.32, 0.557, 19.164], [6.761, 6.366, 16.779], [4.255, 7.58, 13.243], [8.08, 2.167, 10.838], [0.338, 0.846, 13.785], [3.065, 6.085, 18.472], [1.876, 7.028, 12.818], [5.477, 5.285, 13.972], [8.625, 4.53, 18.391], [4.889, 1.496, 15.37], [1.075, 7.272, 19.142], [5.936, 4.151, 18.016], [7.156, 4.684, 20.582], [9.686, 8.457, 16.404], [1.667, 3.36, 16.51], [10.242, 10.371, 15.639], [6.688, 3.302, 15.629]]}, "notes_on_the_results": {"known_limit": "Where our DFT code holds a lanthanide's 4f shell in the core, it uses pslibrary's PAW files with an added f projector. That projector was set by agreement with VASP, so a repeat in VASP isn't wholly independent. "}, "run_times": ["melt and quench of 2 cells with the learned potential PET-MAD, 64 runs (164 atoms): 2,612 to 6,873 s each on 4 vCPUs (AMD EPYC, Intel Xeon).", "r²SCAN relaxation in our DFT code, 126 runs (164 atoms): 172 to 1,145 s each on 16 vCPUs (AMD EPYC, Intel Xeon).", "HSE06 single point in our DFT code, 4 runs (164 atoms): 485 to 807 s each on 16 vCPUs (AMD EPYC, Intel Xeon)."]}